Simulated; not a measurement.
{"formula": "Pd7SnGe2", "space_group": "I4/mmm", "property": "band gap", "method": {"name": "HSE06, without phonons or spin–orbit coupling", "program": "dft", "known_error": "In our tests HSE06 closed several narrow gaps, of up to 0.3 eV, and an optical one of 0.75 eV. A zero can also be false where the real crystal has a lower symmetry."}, "values": {"band_gap_eV": 0.0, "band_gap_with_spin_orbit_eV": null}, "structure": {"cell": {"a": 4.028, "c": 19.969}, "sites": [["Pd", "2a", 0, 0, 0], ["Pd", "4d", 0, 0.5, 0.25], ["Pd", "8g", 0, 0.5, 0.1008], ["Sn", "2b", 0, 0, 0.5], ["Ge", "4e", 0, 0, 0.1737]], "relaxed_in": "r²SCAN", "starting_structure": "a calculated one from the Alexandria database"}, "ground_state": {"method": "r²SCAN", "program": "dft", "energy_above_hull_meV_per_atom": 30, "band_gap_eV": 0.0, "band_gap_with_spin_orbit_eV": 0.0, "magnetic_order": "none"}, "notes_on_the_results": {"notes": ["HSE06 with spin–orbit coupling wasn't run, since so plain a metal would have no gap with it either."]}, "run_times": {"this_property": ["HSE06 single point with band energies (10 atoms, 147 k-points, bands at 9 k-points): 38 s on 16 vCPUs (AMD EPYC)."]}}